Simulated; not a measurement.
{"series": "Responses to fields and strains: ZrO2 with 2 X on cation sites and 2 W on cation sites, in a cell of 32 formula units, stress-free", "what_changes": "the element X", "about": "These values are gathered from the members' own records, and the series may have further members that aren't given here. A pair of members is compared in the methods that have both. The methods disagree on it if two put it in opposite orders, each by more than any stated margin, and it's otherwise too close to tell if one is within that margin. Signs are counted likewise. A percentage is null where the mean size is within the margin. Agreement between methods doesn't show that they're right.", "quantities": [{"quantity": "the polar phase's mean static permittivity", "methods_and_checks": ["DFT, for one domain at 0 K, from structures that the learned potential PET-MAD proposed. Each functional has its own relaxations. Against measurements, the static permittivity of stress-free cells in r²SCAN+rVV10 had errors of −31 to +145% (8 values) in HfO2 and its alloys and −11 to +27% (6 values) in ZrO2 and its alloys."], "members": [{"member": "Mg", "r²SCAN+rVV10": 26.0, "r²SCAN": 27.4, "PBEsol": 27.3, "LDA": 25.3, "HSE06": 26.7}, {"member": "Ca", "r²SCAN+rVV10": 26.6, "r²SCAN": 27.9, "PBEsol": 27.9, "LDA": 25.7, "HSE06": 27.1}, {"member": "Sr", "r²SCAN+rVV10": 28.3, "r²SCAN": 31.3, "PBEsol": 29.4, "LDA": 27.0, "HSE06": 29.7}, {"member": "Ba", "note": "In r²SCAN and HSE06 the polar cell lies 25 to 26% of the way from the pure phase to the tetragonal phase, so its piezoelectric constants can be far from an undistorted one's. The polar phase's ions don't respond linearly to fields of ±1 MV/cm in r²SCAN+rVV10, so its linear values may hold only for much smaller ones.", "r²SCAN+rVV10": 37.4, "r²SCAN": 55.2, "PBEsol": 34.5, "LDA": 30.0, "HSE06": 43.3}, {"member": "Zn", "r²SCAN+rVV10": 26.7, "r²SCAN": 28.5, "PBEsol": 28.0, "LDA": 26.0, "HSE06": 27.7}], "agreement": {"margin": 0.3, "all methods": {"on_each_member's_sign": {"agree": 5, "disagree": 0}, "on_each_pair's_order": {"agree": 9, "disagree": 0, "too_close_to_tell": 1}}, "r²SCAN against r²SCAN+rVV10": {"on_each_member's_sign": {"agree": 5, "disagree": 0}, "on_each_pair's_order": {"agree": 9, "disagree": 0, "too_close_to_tell": 1}, "mean_difference": 5.06, "mean_absolute_difference_as_percent_of_the_mean_size": 17.4, "mean_absolute_difference_in_changes_between_members_as_percent_of_their_mean_size": 141.2}, "PBEsol against r²SCAN+rVV10": {"on_each_member's_sign": {"agree": 5, "disagree": 0}, "on_each_pair's_order": {"agree": 9, "disagree": 0, "too_close_to_tell": 1}, "mean_difference": 0.42, "mean_absolute_difference_as_percent_of_the_mean_size": 5.4, "mean_absolute_difference_in_changes_between_members_as_percent_of_their_mean_size": 35.1}, "LDA against r²SCAN+rVV10": {"on_each_member's_sign": {"agree": 5, "disagree": 0}, "on_each_pair's_order": {"agree": 9, "disagree": 0, "too_close_to_tell": 1}, "mean_difference": -2.2, "mean_absolute_difference_as_percent_of_the_mean_size": 7.6, "mean_absolute_difference_in_changes_between_members_as_percent_of_their_mean_size": 57.1}, "HSE06 against r²SCAN+rVV10": {"on_each_member's_sign": {"agree": 5, "disagree": 0}, "on_each_pair's_order": {"agree": 9, "disagree": 0, "too_close_to_tell": 1}, "mean_difference": 1.9, "mean_absolute_difference_as_percent_of_the_mean_size": 6.6, "mean_absolute_difference_in_changes_between_members_as_percent_of_their_mean_size": 46.9}}}, {"quantity": "the polar phase's e33, in C/m²", "methods_and_checks": ["DFT, for one domain at 0 K, from structures that the learned potential PET-MAD proposed. Each functional has its own relaxations. Signs are for an axis along the polarisation, as counted from the fluorite structure. This quantity wasn't checked against measurements in HfO2 or ZrO2."], "members": [{"member": "Mg", "r²SCAN+rVV10": -1.8, "r²SCAN": -1.81, "PBEsol": -1.65, "LDA": -1.82, "HSE06": -1.86}, {"member": "Ca", "r²SCAN+rVV10": -1.82, "r²SCAN": -1.77, "PBEsol": -1.64, "LDA": -1.82, "HSE06": -1.73}, {"member": "Sr", "r²SCAN+rVV10": -2.12, "r²SCAN": -2.66, "PBEsol": -1.84, "LDA": -2.02, "HSE06": -1.87}, {"member": "Ba", "note": "In r²SCAN and HSE06 the polar cell lies 25 to 26% of the way from the pure phase to the tetragonal phase, so its piezoelectric constants can be far from an undistorted one's. The polar phase's ions don't respond linearly to fields of ±1 MV/cm in r²SCAN+rVV10, so its linear values may hold only for much smaller ones.", "r²SCAN+rVV10": -3.57, "r²SCAN": -4.76, "PBEsol": -2.64, "LDA": -2.45, "HSE06": -3.21}, {"member": "Zn", "r²SCAN+rVV10": -1.8, "r²SCAN": -1.93, "PBEsol": -1.64, "LDA": -1.81, "HSE06": -1.84}], "agreement": {"margin": 0.015, "all methods": {"on_each_member's_sign": {"agree": 5, "disagree": 0}, "on_each_pair's_order": {"agree": 6, "disagree": 3, "too_close_to_tell": 1}}, "r²SCAN against r²SCAN+rVV10": {"on_each_member's_sign": {"agree": 5, "disagree": 0}, "on_each_pair's_order": {"agree": 7, "disagree": 2, "too_close_to_tell": 1}, "mean_difference": -0.364, "mean_absolute_difference_as_percent_of_the_mean_size": 17.3, "mean_absolute_difference_in_changes_between_members_as_percent_of_their_mean_size": 78.0}, "PBEsol against r²SCAN+rVV10": {"on_each_member's_sign": {"agree": 5, "disagree": 0}, "on_each_pair's_order": {"agree": 7, "disagree": 0, "too_close_to_tell": 3}, "mean_difference": 0.34, "mean_absolute_difference_as_percent_of_the_mean_size": 15.3, "mean_absolute_difference_in_changes_between_members_as_percent_of_their_mean_size": 43.5}, "LDA against r²SCAN+rVV10": {"on_each_member's_sign": {"agree": 5, "disagree": 0}, "on_each_pair's_order": {"agree": 7, "disagree": 0, "too_close_to_tell": 3}, "mean_difference": 0.238, "mean_absolute_difference_as_percent_of_the_mean_size": 11.3, "mean_absolute_difference_in_changes_between_members_as_percent_of_their_mean_size": 61.9}, "HSE06 against r²SCAN+rVV10": {"on_each_member's_sign": {"agree": 5, "disagree": 0}, "on_each_pair's_order": {"agree": 6, "disagree": 2, "too_close_to_tell": 2}, "mean_difference": 0.12, "mean_absolute_difference_as_percent_of_the_mean_size": 7.2, "mean_absolute_difference_in_changes_between_members_as_percent_of_their_mean_size": 29.3}}}, {"quantity": "the polar phase's d33 with its plane clamped, in pm/V", "methods_and_checks": ["DFT, for one domain at 0 K, from structures that the learned potential PET-MAD proposed. Each functional has its own relaxations. Signs are for an axis along the polarisation, as counted from the fluorite structure. This quantity wasn't checked against measurements in HfO2 or ZrO2."], "members": [{"member": "Mg", "r²SCAN+rVV10": -5.0, "r²SCAN": -5.08, "PBEsol": -4.74, "LDA": -5.04, "HSE06": -5.16}, {"member": "Ca", "r²SCAN+rVV10": -5.23, "r²SCAN": -5.07, "PBEsol": -4.85, "LDA": -5.21, "HSE06": -4.81}, {"member": "Sr", "note": "Its own record lists a doubt. The polar phase's softest strain has a modulus of 71 GPa in r²SCAN+rVV10, 43 GPa in r²SCAN, 68 GPa in PBEsol, 75 GPa in LDA and 50 GPa in HSE06, so the constants d that involve it are uncertain.", "r²SCAN+rVV10": -6.38, "r²SCAN": -8.64, "PBEsol": -5.65, "LDA": -6.08, "HSE06": -5.37}, {"member": "Ba", "note": "In r²SCAN and HSE06 the polar cell lies 25 to 26% of the way from the pure phase to the tetragonal phase, so its piezoelectric constants can be far from an undistorted one's. The polar phase's softest strain has a modulus of 51 GPa in r²SCAN+rVV10, 37 GPa in r²SCAN, 47 GPa in PBEsol, 66 GPa in LDA and 31 GPa in HSE06, so the constants d that involve it are uncertain. The polar phase's ions don't respond linearly to fields of ±1 MV/cm in r²SCAN+rVV10, so its linear values may hold only for much smaller ones.", "r²SCAN+rVV10": -12.66, "r²SCAN": -18.64, "PBEsol": -8.68, "LDA": -8.15, "HSE06": -12.41}, {"member": "Zn", "r²SCAN+rVV10": -5.07, "r²SCAN": -5.58, "PBEsol": -4.74, "LDA": -5.04, "HSE06": -5.1}], "agreement": {"margin": 0.05, "all methods": {"on_each_member's_sign": {"agree": 5, "disagree": 0}, "on_each_pair's_order": {"agree": 7, "disagree": 3}}, "r²SCAN against r²SCAN+rVV10": {"on_each_member's_sign": {"agree": 5, "disagree": 0}, "on_each_pair's_order": {"agree": 8, "disagree": 1, "too_close_to_tell": 1}, "mean_difference": -1.73, "mean_absolute_difference_as_percent_of_the_mean_size": 26.2, "mean_absolute_difference_in_changes_between_members_as_percent_of_their_mean_size": 87.0}, "PBEsol against r²SCAN+rVV10": {"on_each_member's_sign": {"agree": 5, "disagree": 0}, "on_each_pair's_order": {"agree": 9, "disagree": 0, "too_close_to_tell": 1}, "mean_difference": 1.14, "mean_absolute_difference_as_percent_of_the_mean_size": 16.5, "mean_absolute_difference_in_changes_between_members_as_percent_of_their_mean_size": 47.1}, "LDA against r²SCAN+rVV10": {"on_each_member's_sign": {"agree": 5, "disagree": 0}, "on_each_pair's_order": {"agree": 9, "disagree": 0, "too_close_to_tell": 1}, "mean_difference": 0.964, "mean_absolute_difference_as_percent_of_the_mean_size": 14.3, "mean_absolute_difference_in_changes_between_members_as_percent_of_their_mean_size": 56.4}, "HSE06 against r²SCAN+rVV10": {"on_each_member's_sign": {"agree": 5, "disagree": 0}, "on_each_pair's_order": {"agree": 7, "disagree": 3}, "mean_difference": 0.298, "mean_absolute_difference_as_percent_of_the_mean_size": 5.4, "mean_absolute_difference_in_changes_between_members_as_percent_of_their_mean_size": 16.8}}}, {"quantity": "the tetragonal phase's mean static permittivity", "methods_and_checks": ["DFT, for one domain at 0 K, from structures that the learned potential PET-MAD proposed. Each functional has its own relaxations. Against measurements, the static permittivity of stress-free cells in r²SCAN+rVV10 had errors of −31 to +145% (8 values) in HfO2 and its alloys and −11 to +27% (6 values) in ZrO2 and its alloys."], "members": [{"member": "Mg", "note": "In every method the tetragonal cell has distorted with the cell's own period, and only 54 to 75% of the Hf and Zr that could have eight bonds keep them. That can halve its permittivity.", "r²SCAN+rVV10": 43.6, "r²SCAN": 48.7, "PBEsol": 44.8, "LDA": 41.6, "HSE06": 46.5}, {"member": "Ca", "note": "In r²SCAN and HSE06 the tetragonal cell has distorted with the cell's own period, and only 68 to 71% of the Hf and Zr that could have eight bonds keep them. That can halve its permittivity. The other methods are in a less distorted form.", "r²SCAN+rVV10": 44.7, "r²SCAN": 44.1, "PBEsol": 44.8, "LDA": 36.1, "HSE06": 44.0}, {"member": "Sr", "note": "In r²SCAN and HSE06 the tetragonal cell has distorted with the cell's own period, and only 50 to 75% of the Hf and Zr that could have eight bonds keep them. That can halve its permittivity. The other methods are in a less distorted form.", "r²SCAN+rVV10": 40.7, "r²SCAN": 50.6, "PBEsol": 43.9, "LDA": 36.6, "HSE06": 43.8}, {"member": "Ba", "note": "In every method the tetragonal cell has distorted with the cell's own period, and only 54 to 64% of the Hf and Zr that could have eight bonds keep them. That can halve its permittivity.", "r²SCAN+rVV10": 40.5, "r²SCAN": 41.0, "PBEsol": 42.7, "LDA": 41.5, "HSE06": 38.5}, {"member": "Zn", "note": "In r²SCAN+rVV10, r²SCAN, PBEsol and HSE06 the tetragonal cell has distorted with the cell's own period, and only 57 to 79% of the Hf and Zr that could have eight bonds keep them. That can halve its permittivity.", "r²SCAN+rVV10": 52.5, "r²SCAN": 50.4, "PBEsol": 61.0, "LDA": 44.8, "HSE06": 45.4}], "agreement": {"margin": 0.4, "all methods": {"on_each_member's_sign": {"agree": 5, "disagree": 0}, "on_each_pair's_order": {"agree": 2, "disagree": 6, "too_close_to_tell": 2}}, "r²SCAN against r²SCAN+rVV10": {"on_each_member's_sign": {"agree": 5, "disagree": 0}, "on_each_pair's_order": {"agree": 5, "disagree": 3, "too_close_to_tell": 2}, "mean_difference": 2.56, "mean_absolute_difference_as_percent_of_the_mean_size": 8.2, "mean_absolute_difference_in_changes_between_members_as_percent_of_their_mean_size": 106.1}, "PBEsol against r²SCAN+rVV10": {"on_each_member's_sign": {"agree": 5, "disagree": 0}, "on_each_pair's_order": {"agree": 8, "disagree": 0, "too_close_to_tell": 2}, "mean_difference": 3.04, "mean_absolute_difference_as_percent_of_the_mean_size": 6.8, "mean_absolute_difference_in_changes_between_members_as_percent_of_their_mean_size": 67.1}, "LDA against r²SCAN+rVV10": {"on_each_member's_sign": {"agree": 5, "disagree": 0}, "on_each_pair's_order": {"agree": 5, "disagree": 3, "too_close_to_tell": 2}, "mean_difference": -4.28, "mean_absolute_difference_as_percent_of_the_mean_size": 10.5, "mean_absolute_difference_in_changes_between_members_as_percent_of_their_mean_size": 88.9}, "HSE06 against r²SCAN+rVV10": {"on_each_member's_sign": {"agree": 5, "disagree": 0}, "on_each_pair's_order": {"agree": 6, "disagree": 2, "too_close_to_tell": 2}, "mean_difference": -0.76, "mean_absolute_difference_as_percent_of_the_mean_size": 7.1, "mean_absolute_difference_in_changes_between_members_as_percent_of_their_mean_size": 90.4}}}, {"quantity": "the monoclinic phase's mean static permittivity", "methods_and_checks": ["DFT, for one domain at 0 K, from structures that the learned potential PET-MAD proposed. Each functional has its own relaxations. Against measurements, the static permittivity of stress-free cells in r²SCAN+rVV10 had errors of −31 to +145% (8 values) in HfO2 and its alloys and −11 to +27% (6 values) in ZrO2 and its alloys."], "members": [{"member": "Mg", "r²SCAN+rVV10": 20.7, "r²SCAN": 21.2, "PBEsol": 21.7, "LDA": 20.3, "HSE06": 20.5}, {"member": "Ca", "r²SCAN+rVV10": 20.9, "r²SCAN": 21.5, "PBEsol": 21.9, "LDA": 20.4, "HSE06": 20.8}, {"member": "Sr", "r²SCAN+rVV10": 21.6, "r²SCAN": 22.7, "PBEsol": 22.6, "LDA": 21.0, "HSE06": 22.4}, {"member": "Ba", "r²SCAN+rVV10": 24.1, "r²SCAN": 24.5, "PBEsol": 25.0, "LDA": 23.9, "HSE06": 23.9}, {"member": "Zn", "r²SCAN+rVV10": 21.2, "r²SCAN": 21.7, "PBEsol": 22.2, "LDA": 20.9, "HSE06": 21.0}], "agreement": {"margin": 0.2, "all methods": {"on_each_member's_sign": {"agree": 5, "disagree": 0}, "on_each_pair's_order": {"agree": 7, "disagree": 0, "too_close_to_tell": 3}}, "r²SCAN against r²SCAN+rVV10": {"on_each_member's_sign": {"agree": 5, "disagree": 0}, "on_each_pair's_order": {"agree": 8, "disagree": 0, "too_close_to_tell": 2}, "mean_difference": 0.62, "mean_absolute_difference_as_percent_of_the_mean_size": 2.9, "mean_absolute_difference_in_changes_between_members_as_percent_of_their_mean_size": 20.0}, "PBEsol against r²SCAN+rVV10": {"on_each_member's_sign": {"agree": 5, "disagree": 0}, "on_each_pair's_order": {"agree": 9, "disagree": 0, "too_close_to_tell": 1}, "mean_difference": 0.98, "mean_absolute_difference_as_percent_of_the_mean_size": 4.5, "mean_absolute_difference_in_changes_between_members_as_percent_of_their_mean_size": 2.7}, "LDA against r²SCAN+rVV10": {"on_each_member's_sign": {"agree": 5, "disagree": 0}, "on_each_pair's_order": {"agree": 8, "disagree": 0, "too_close_to_tell": 2}, "mean_difference": -0.4, "mean_absolute_difference_as_percent_of_the_mean_size": 1.8, "mean_absolute_difference_in_changes_between_members_as_percent_of_their_mean_size": 13.3}, "HSE06 against r²SCAN+rVV10": {"on_each_member's_sign": {"agree": 5, "disagree": 0}, "on_each_pair's_order": {"agree": 8, "disagree": 0, "too_close_to_tell": 2}, "mean_difference": 0.02, "mean_absolute_difference_as_percent_of_the_mean_size": 1.4, "mean_absolute_difference_in_changes_between_members_as_percent_of_their_mean_size": 28.0}}}]}